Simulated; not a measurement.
{"formula": "TaON", "space_group": "C2/m", "property": "point defect", "of": {"defect": "O on N's site", "site": ["N", "4i", 0.0543, 0, 0.863]}, "method": {"name": "HSE06 supercell at one k-point, with the atoms held where r²SCAN left them after a search in PBEsol, and corrected for its size", "program": "VASP 6.6.1, with our DFT code for the band gap and the permittivities, and pydefect 0.10.1 for the correction", "known_error": "This sort of defect wasn't checked systematically, but donors' levels deeper than 0.1 eV were 0.3 eV from measured ones on average, and anion vacancies' 0.5 eV."}, "notes": ["Charges from +1 to −1 were calculated, in a supercell of 72 atoms whose images lie 9.7 Å apart. There, at one mean-value k-point, away from Γ, VASP relaxed nine defect structures with PBEsol, and then, with r²SCAN, the best at each charge that the defect held. A relaxation stops, often at its first step in the second functional, once it is predicted to gain under 4 meV more in the first or 8 meV in the second, and that gain is counted. One that runs out of steps may have up to 50 meV left. The size correction (after Kumagai and Oba) uses a static permittivity of 31 to 41 by axis. Of two sites it is on the one that is lowest at a charge of +1, by 0.01 eV in PBEsol. Its other charges were started only there, and on another site its levels may differ.", "Only the nearest neighbours are listed, so longer bonds may be left out.", "A shallow level's depth isn't the hybrid's own, since the model takes its mass and permittivity from the study in r²SCAN. In such a compound of Ta, HSE06's gap may be too wide as well as too narrow, and the levels' depths err with it.", "The remaining notes are on the crystal's structure and ground state.", "A real form can lie above another if it is made at high pressure or temperature. DFT can also misrank two forms, as r²SCAN puts rutile above anatase, and hcp Co above bcc.", "The gap in r²SCAN is typically 20 to 30% too narrow, by our tests."], "caution": "Some of these results are doubtful; see the notes after them.", "values": {"host_band_gap_eV": 3.38, "stable_charges": [1, 0], "further_charges_may_be_stable": true, "transition_levels": [{"charges": "+1/0", "above_valence_band_eV": 3.36, "below_conduction_band_eV": 0.01, "kind": "shallow donor"}]}, "structure": {"cell": {"a": 13.063, "b": 3.857, "c": 6.722, "beta": 107.68}, "sites": [["Ta", "4i", 0.1023, 0, 0.2078], ["Ta", "4i", 0.1885, 0, 0.8049], ["O", "4i", 0.1403, 0, 0.5065], ["O", "4i", 0.3649, 0, 0.7892], ["N", "4i", 0.0543, 0, 0.863], ["N", "4i", 0.2586, 0, 0.1476]], "relaxed_in": "r²SCAN", "starting_structure": "a measured one from the Crystallography Open Database"}, "ground_state": {"method": "r²SCAN", "program": "our DFT code", "energy_above_hull_meV_per_atom": 42, "magnetic_order": "none"}, "notes_on_the_results": {"notes": ["VASP then ran HSE06 on two of the defect's structures and on the perfect cell, with the atoms held. Those are the states that were stable in r²SCAN or might become so, and the hybrid hasn't tested any other charge. The valence-band top is the perfect cell's highest level, moved by r²SCAN's step from its k-point to the true top, and the gap of 3.4 eV is HSE06's by our DFT code. These values leave out spin–orbit coupling, which hardly changes the ground state's gap.", "As the Fermi level rises through the gap, the defect's charge goes from +1 to 0. (+1/0) is shallow: no deeper state of its electron was found, and a hydrogen-like model with a calculated band mass of 1.2 free-electron masses binds it by roughly 0.014 eV. No negative state was found to be stable in the gap.", "Counting from the valence-band top, the study from r²SCAN's energies, in the same gap, has (+1/0) shallow, about 0.014 eV from the conduction-band bottom by a hydrogen-like model.", "At a charge of +1, it has 3 Ta at 1.96 to 2.30 Å, where N had 3 Ta at 1.91 to 2.21 Å.", "In HSE06 some of the charge is in a band at a charge of 0, so that state is left out.", "At a charge of −1 the extra electrons spread widely from each of the search's usual starting structures that settled in PBEsol, whose conduction band lies too low. So four distorted starting structures were relaxed again at a k-point where that band lies 0.36 eV higher. None gave a settled structure with those electrons localised in the gap. A DX centre isn't ruled out.", "These further numbers aren't settled. A state at a charge of 0 isn't counted, since some of the charge is in a band. If it is counted, then by HSE06's own states, at +1 and 0, (+1/0) lies 0.10 eV below the conduction-band bottom. The energy of so spread an electron depends on the cell. At its one k-point, the perfect crystal's lowest empty level lies 0.12 eV above the conduction-band bottom, and the electron gains up to 0.14 eV by exchange with itself.", "The remaining notes are on the crystal's structure and ground state.", "The crystal lies 42 meV per atom above another structure of this formula, a measured one (COD 1525454) in space group P2_1/c."]}, "run_times": {"this_property": ["Our DFT code, r²SCAN single point (12 atoms, 72 k-points): 8 s on 4 vCPUs (AMD EPYC).", "Our DFT code, HSE06 single point with band energies (12 atoms, 72 k-points, bands at 7 k-points): 78 s on 16 vCPUs (AMD EPYC).", "Our DFT code, r²SCAN single point with band energies (12 atoms, 135 k-points, bands at 4 k-points): 10 s on 4 vCPUs (AMD EPYC).", "Our DFT code, r²SCAN DFPT Γ-point phonons, permittivity and Born charges with their ground state (12 atoms, 96 k-points, further k-points of its own for the field's response): 35 s on 16 vCPUs (AMD EPYC).", "pydefect, finite-size charge corrections, 12 runs: 2 to 4 s each on 4 vCPUs, summing to 36 s.", "Its runs, timed or not, include those on the perfect crystal, and the semilocal search for the defect's structures."]}}